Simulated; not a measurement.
{"formula": "Sr2WN3", "space_group": "P-1", "property": "Seebeck coefficient against doping and temperature", "of": {"carriers": "electrons"}, "method": {"name": "Boltzmann equation at a constant relaxation time, on HSE06's bands with spin–orbit coupling, as our own script fitted them to its levels and r²SCAN's", "program": "The DFT code and BoltzTraP2 26.3.1", "known_error": "In our only tests with gaps over 1 eV in r²SCAN, on three oxides and TiCoSb, whose gaps reach 2.2 eV, it fell short of all 14 measured coefficients, typically by a third."}, "notes": ["BoltzTraP2 interpolated the bands from 407 k-points that symmetry leaves distinct, and misses further points near the edges by about 1 meV.", "Each mass is that of one parabolic band with as many electrons and the same conductivity or Seebeck coefficient.", "The values without an axis are for grains of all orientations side by side. In so low a symmetry the axes are the conductivity's principal ones, which are found anew at each doping and temperature.", "While one sign of carrier conducts, the coefficient depends on how the relaxation time changes with energy, and not on its length. The second set of values has scattering in proportion to the density of states, which in doped crystals missed measurements by more, nearly always falling short, and sometimes had the wrong sign.", "The highest power factor is sought among the dopings of 10¹⁷ to 10²¹ per cm³ that give the coefficient the carriers' own sign, and leave the Fermi level within 0.5 eV of the gap.", "Doping only moves the Fermi level in the static crystal's bands, which is crude at 10²¹ per cm³. Phonon drag and polarons are left out, and whether the crystal can be so doped or so heated isn't calculated.", "The remaining notes are on the crystal's structure and ground state.", "The gap in r²SCAN is typically 20 to 30% too narrow, by our tests."], "caution": "Some of these results are doubtful; see the notes after them.", "values": {"net_doping_per_cm3": [1e+18, 1e+19, 1e+20, 1e+21], "seebeck_coefficient_microvolt_per_K": {"300 K": [-515, -318, -139, -35], "600 K": [-607, -409, -219, -69], "900 K": [-661, -463, -269, -102]}, "seebeck_coefficient_with_scattering_by_density_of_states_microvolt_per_K": {"300 K": [-465, -270, -99, -7], "600 K": [-552, -354, -166, -19], "900 K": [-601, -403, -210, -40]}, "seebeck_coefficient_by_axis_microvolt_per_K": {"best conducting": {"300 K": [-515, -319, -141, -35], "600 K": [-609, -411, -221, -68], "900 K": [-662, -464, -270, -104]}, "second": {"300 K": [-514, -317, -137, -39], "600 K": [-603, -406, -215, -75], "900 K": [-659, -461, -268, -104]}, "third": {"300 K": [-516, -320, -140, -33], "600 K": [-608, -410, -220, -65], "900 K": [-660, -462, -267, -96]}}, "conductivity_over_relaxation_time_1e18_per_ohm_m_s": {"300 K": [0.037, 0.37, 3.6, 30], "600 K": [0.035, 0.35, 3.4, 27], "900 K": [0.031, 0.31, 3.1, 25]}, "conductivity_over_relaxation_time_by_axis_1e18_per_ohm_m_s": {"best conducting": {"300 K": [0.047, 0.47, 4.6, 40], "600 K": [0.044, 0.44, 4.3, 36], "900 K": [0.04, 0.4, 4.0, 32]}, "second": {"300 K": [0.034, 0.34, 3.3, 26], "600 K": [0.031, 0.31, 3.0, 24], "900 K": [0.028, 0.28, 2.7, 22]}, "third": {"300 K": [0.03, 0.3, 3.0, 24], "600 K": [0.029, 0.29, 2.8, 22], "900 K": [0.026, 0.26, 2.5, 20]}}, "undoped_seebeck_coefficient_microvolt_per_K": {"900 K": -866}, "undoped_seebeck_coefficient_with_scattering_by_density_of_states_microvolt_per_K": {"900 K": -972}, "undoped_seebeck_coefficient_by_axis_microvolt_per_K": {"best conducting": {"900 K": -980}, "second": {"900 K": -716}, "third": {"900 K": -875}}, "undoped_conductivity_over_relaxation_time_1e18_per_ohm_m_s": {"900 K": 0.00037}, "undoped_conductivity_over_relaxation_time_by_axis_1e18_per_ohm_m_s": {"best conducting": {"900 K": 0.00045}, "second": {"900 K": 0.00036}, "third": {"900 K": 0.00031}}, "undoped_carriers_of_each_sign_per_cm3": {"900 K": 1.1e+16}, "fermi_level_above_the_conduction_band_bottom_eV": {"300 K": [-0.09, -0.03, 0.05, 0.27], "600 K": [-0.24, -0.12, 0.02, 0.25], "900 K": [-0.41, -0.23, -0.04, 0.23]}, "conductivity_mass_in_electron_masses": {"300 K": [0.76, 0.76, 0.78, 0.95], "600 K": [0.81, 0.81, 0.83, 1.0], "900 K": [0.9, 0.9, 0.92, 1.1]}, "seebeck_mass_in_electron_masses": {"300 K": [1.2, 1.2, 1.2, 1.2], "600 K": [1.2, 1.2, 1.2, 1.2], "900 K": [1.2, 1.2, 1.2, 1.2]}, "highest_power_factor_over_relaxation_time_1e10_W_per_m_K2_s": {"300 K": 7.0, "600 K": 19, "900 K": 30}, "doping_at_that_power_factor_per_cm3": {"300 K": 1e+20, "600 K": 3e+20, "900 K": 4e+20}, "seebeck_coefficient_at_that_power_factor_microvolt_per_K": {"300 K": -132, "600 K": -143, "900 K": -156}, "gap_of_these_bands_eV": 1.71}, "structure": {"cell": {"a": 5.939, "b": 6.154, "c": 6.884, "alpha": 72.69, "beta": 68.51, "gamma": 63.92}, "sites": [["Sr", "2i", 0.0822, 0.1923, 0.1815], ["Sr", "2i", 0.3457, 0.5648, 0.2892], ["W", "2i", 0.3482, 0.0629, 0.6935], ["N", "2i", 0.0988, 0.3662, 0.7548], ["N", "2i", 0.3129, 0.9036, 0.4917], ["N", "2i", 0.4106, 0.829, 0.9239]], "relaxed_in": "r²SCAN", "starting_structure": "a guess, made by putting other elements into another crystal's structure, and relaxing or resizing it with learned potentials"}, "ground_state": {"method": "r²SCAN", "program": "dft", "energy_above_hull_meV_per_atom": 31, "magnetic_order": "none"}, "notes_on_the_results": {"notes": ["The bands are r²SCAN's, corrected by a fit to HSE06's own levels at 44 k-points. Near the edges the fit misses a point that is left out of it by about 2 meV, on average.", "The bands have a gap of 1.71 eV, against a gap of 1.16 eV in r²SCAN with spin–orbit coupling.", "Within 0.3 eV of their bottom, the conduction bands have minima at a point near k = (0.04, −0.31, 0.2) (2 valleys). Here k is in the reciprocal axes of the conventional cell. Valleys with a barrier of under 15 meV between them count as one.", "The undoped values hang on the gap, and the coefficient above all on the assumption that electrons and holes have the same relaxation time. At 900 K they hold only for a perfect crystal, since a real one's defects can outnumber so few carriers. At 900 K the coefficient can be tens of μV/K off, since the sums count no state over 18 kT from the Fermi level. At 300 and 600 K the gap is too wide for the sums to give them."]}, "run_times": {"this_property": ["r²SCAN+SOC single point with band energies, 6 runs (12 atoms, 48 k-points): from 8 s (bands at 14 k-points) to 38 s (bands at 119 k-points) on 16 vCPUs, summing to 2.6 min.", "Gaussian-process model of a hybrid's correction to the bands, 3 runs: 1 s each on 4 vCPUs (AMD EPYC), summing to 3 s.", "HSE06+SOC single point with band energies, 2 runs (12 atoms, 3×3×3 k-mesh, light settings): 2.2 min (bands at 12 k-points) and 2.5 min (bands at 18 k-points) on 16 vCPUs (Intel Xeon).", "BoltzTraP2, band interpolation and Boltzmann transport (12 atoms, 4 bands, 407 irreducible k-points): 6 s on 4 vCPUs (AMD EPYC).", "BoltzTraP2, band interpolation and search for valleys (12 atoms, 4 bands, 407 irreducible k-points): 5 s on 4 vCPUs (AMD EPYC).", "Together these used 2.0 vCPU-hours."]}}